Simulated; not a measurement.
{"formula": "YBiCu2O2S2", "space_group": "P4mm", "property": "band gap", "method": {"name": "HSE06, without phonons or spin–orbit coupling, but for the values that name the coupling", "program": "dft", "known_error": "In our tests on 56 compounds of Tl, Pb or Bi, HSE06 without spin–orbit coupling missed the measured gap by 0.5 eV on average, and was usually too wide."}, "notes": ["HSE06's band edges were sought on its k-mesh, at points where the ground state's bands lie at or near their edges, and where its own levels pointed to a narrower gap. So a place that symmetry doesn't fix is usually taken from those bands, and is only rough.", "The change that spin–orbit coupling makes to the gap is from HSE06 made self-consistent with it.", "In our tests on 16 gaps under 4 eV, HSE06 with the coupling was 0.2 eV narrower than measured on average, and it can be 1 eV narrower in an ionic crystal.", "Coordinates of k are in the reciprocal axes of the conventional cell.", "The remaining notes are on the crystal's structure and ground state.", "r²SCAN binds monovalent Cu in oxides too weakly against divalent Cu and the metal, by about 0.1 eV for each Cu atom in our test against measurement. So it makes Cu₂O unstable against CuO and Cu, though the real one is stable."], "values": {"band_gap_eV": 1.76, "gap_type": "indirect", "valence_top_at": "near k = (0.12, 0.12, 0)", "conduction_bottom_at": "Z", "least_direct_gap_eV": 1.81, "least_direct_gap_at": "Z", "band_gap_with_spin_orbit_eV": 1.47, "least_direct_gap_with_spin_orbit_eV": 1.52}, "structure": {"cell": {"a": 3.826, "c": 8.506}, "sites": [["Y", "1a", 0, 0, 0], ["Bi", "1b", 0.5, 0.5, 0.285], ["Cu", "2c", 0.5, 0, 0.6555], ["O", "2c", 0.5, 0, 0.1411], ["S", "1a", 0, 0, 0.4923], ["S", "1b", 0.5, 0.5, 0.8301]], "relaxed_in": "r²SCAN", "starting_structure": "a calculated one from the Open Quantum Materials Database"}, "ground_state": {"method": "r²SCAN", "program": "dft", "energy_above_hull_meV_per_atom": 25, "band_gap_eV": 1.1, "band_gap_with_spin_orbit_eV": 0.84, "magnetic_order": "none"}, "run_times": {"this_property": ["HSE06 single point with band energies, 2 runs (8 atoms): 14 s (36 k-points, bands at 4 k-points) and 19 s (128 k-points, bands at 1 k-point) on 16 vCPUs (AMD EPYC).", "HSE06+SOC single point with band energies (8 atoms, 36 k-points, bands at 4 k-points): 52 s on 16 vCPUs (AMD EPYC).", "Together these used 23 vCPU-minutes."]}}